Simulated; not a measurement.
{"formula": "Sc3As", "space_group": "Cmcm", "property": "plasma frequency and Fermi velocity", "method": {"name": "r²SCAN", "program": "The DFT code and BoltzTraP2 26.3.1", "known_error": "In our tests on 28 metals, its plasma frequencies missed the measured ones by 13% in the median and were mostly too high, most of all in the magnets Fe and FeSn, at 1.7 and 2.6 times the measured."}, "notes": ["BoltzTraP2 interpolated the bands from 288 irreducible k-points. The sums over the Fermi surface are at 300 K, without spin–orbit coupling. The plasma frequency is Drude's, unscreened. All electrons are taken to have one mean free path λ, which isn't calculated. Correlations that make electrons heavier are left out.", "These are the figures of the magnetic order that is given, and can change much with that order."], "caution": "The crystal's structure or ground state is in some doubt; see the notes after the results.", "structure": {"cell": {"a": 3.734, "b": 11.021, "c": 8.387}, "sites": [["Sc", "4c", 0, 0.0639, 0.25], ["Sc", "8f", 0, 0.3623, 0.0523], ["As", "4c", 0, 0.7555, 0.25]], "relaxed_in": "r²SCAN", "starting_structure": "a calculated one from the Alexandria database"}, "values": {"plasma_frequency_eV": 1.77, "rms_fermi_velocity_1e5_m_per_s": 1.87, "resistivity_times_mean_free_path_1e-16_ohm_m2": 32.8, "lowest_plasma_frequency_eV": 0.89, "highest_plasma_frequency_eV": 2.57, "resistivity_times_mean_free_path_along_best_axis_1e-16_ohm_m2": 16.8, "resistivity_times_mean_free_path_along_worst_axis_1e-16_ohm_m2": 83.0}, "ground_state": {"method": "r²SCAN", "program": "dft", "energy_above_hull_meV_per_atom": 1, "magnetic_order": "antiferromagnetic"}, "notes_on_the_results": {"notes": ["The plasma frequency is 2.57 eV along a, 1.39 along c and 0.89 along b, with a root mean square of 1.77. On their own k-mesh, these sums have 0.73 states per eV and atom at the Fermi level.", "The resistivity times λ is 16.8 × 10⁻¹⁶ Ω m² along a, 50.1 along c and 83.0 along b, with a harmonic mean of 32.8.", "The remaining notes are on the crystal's structure and ground state.", "DFT often gives a metal weak moments that the real one lacks, so this one's may not be real."]}, "run_times": {"this_property": ["r²SCAN single point with band energies, 5 runs (16 atoms, 288 k-points, spin-polarised): from 39 s (bands at 50 k-points) to 80 s (bands at 320 k-points) on 16 vCPUs (AMD EPYC), summing to 5.3 min.", "BoltzTraP2, band interpolation and Boltzmann transport, 3 runs (16 atoms, 24 bands): from 4 s (50 irreducible k-points) to 6 s (288 irreducible k-points) on 4 vCPUs (AMD EPYC), summing to 15 s.", "Together these used 86 vCPU-minutes."]}}